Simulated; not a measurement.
{"formula": "TlBa2YCu2O7", "space_group": "P4/mmm", "property": "magnetic ground state among collinear orders", "method": {"name": "r²SCAN", "program": "dft", "known_error": "On insulators without a U in our tests, it told rightly whether a magnet has a net moment or is an antiferromagnet in 124 of 135, missed measured ordered moments by 0.4 μB on average, and gave an order to 9 of 22 that really have none. Its competing phases and elements may have used one too. Put on one zero, their energies agreed within 0.13 meV per atom in nine of ten, but about one magnetic run in fifty ended in another state."}, "notes": ["The moments are spins alone, and a site's is that within a sphere whose radius is about 0.4 of its atom's shortest bond.", "The values with spin–orbit coupling rest on a further run, with no atom moved and the spins started along c. All the others leave it out."], "caution": "Some of these results are doubtful; see the notes after them.", "structure": {"cell": {"a": 3.842, "c": 12.591}, "sites": [["Tl", "1a", 0, 0, 0], ["Ba", "2h", 0.5, 0.5, 0.207], ["Y", "1d", 0.5, 0.5, 0.5], ["Cu", "2g", 0, 0, 0.3737], ["O", "1c", 0.5, 0.5, 0], ["O", "2g", 0, 0, 0.1649], ["O", "4i", 0, 0.5, 0.3865]], "relaxed_in": "r²SCAN", "starting_structure": "a calculated one from the Materials Project"}, "values": {"magnetic_order": "antiferromagnetic", "kind_of_order_is_decided_in_this_method": true, "net_moment_μB_per_formula_unit": 0.0, "site_moments_μB": {"Cu": [0.49, -0.49]}, "with_spin_orbit": {"sizes_of_spin_moments_μB": {"Cu": 0.49}}, "without_it_on_the_same_k_points": {"sizes_of_spin_moments_μB": {"Cu": 0.49}}, "list_of_orders": [{"order": "the ground state's order (spins opposed in all of the Cu–Cu pairs at 3.19 Å, all at 3.84 Å and all at 9.43 Å)", "energy_meV_per_magnetic_atom": -53}, {"order": "spins opposed in all of the Cu–Cu pairs at 3.19 Å, all at 3.84 Å and none at 9.43 Å", "energy_meV_per_magnetic_atom": -53}, {"order": "spins opposed in none of the Cu–Cu pairs at 3.19 Å, all at 3.84 Å and all at 9.43 Å", "energy_meV_per_magnetic_atom": -45}, {"order": "spins opposed in none of the Cu–Cu pairs at 3.19 Å, all at 3.84 Å and none at 9.43 Å", "energy_meV_per_magnetic_atom": -45}, {"order": "no moments", "energy_meV_per_magnetic_atom": 0}]}, "measured": ["The measured magnetic order is antiferromagnetic, by neutron scattering (quoted by Tranquada, arXiv:cond-mat/0512115, 2005).", "The measured ordered moment of its Cu atoms is 0.52 μB, at a low temperature, by neutron scattering (quoted by Tranquada, arXiv:cond-mat/0512115, 2005).", "A real order can be non-collinear, or repeat over a longer distance than any of the few arrangements that are calculated.", "An ordered moment that is measured by neutrons includes the orbital part, and in an antiferromagnet is lowered by zero-point fluctuations of the spins, while a calculated one is the spin within a sphere."], "ground_state": {"method": "r²SCAN", "program": "dft", "energy_above_hull_meV_per_atom": 0}, "notes_on_the_results": {"notes": ["By their coarse meshes of k-points, the list's energies can be several meV off.", "Spins are opposed in all of the Cu–Cu pairs at 3.18 Å and in all at 3.84 Å. The spins form (112) layers 1.3 Å apart, two up and two down. The pairs that O bridges at over 140° are Cu–O–Cu at 3.84 Å (170°), all opposed.", "This is the lowest state found from 15 collinear starts. The list's distances and energies, per Cu, are from rougher runs with fewer k-points, on the structure relaxed from parallel spins. With the two compared states relaxed and with the full k-points, this state lies 56 meV per Cu below the state without moments. In the list, the states at −45 and 0 are metals.", "Without a U, the gap in r²SCAN of a compound with moments on an open d shell can be several times too narrow."]}}